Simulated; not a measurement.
{"formula": "C9H10Br2O", "space_group": "P-1", "property": "effective masses", "method": {"name": "r²SCAN+rVV10 without spin–orbit coupling or phonons, as the bare bands' conductivity masses, averaged over each edge's carriers at 300 K", "program": "The DFT code and BoltzTraP2 26.3.1"}, "notes": ["A carrier's mass is the harmonic mean over directions.", "The distance to the next band is the least at one k-point, among the states within 0.1 eV of the edge.", "Coordinates of k are in the reciprocal axes of the conventional cell.", "The remaining notes are on the crystal's structure and ground state.", "In a crystal of molecules, the gap in r²SCAN+rVV10 was typically 35 to 45% narrower than by G₀W₀ in our tests."], "caution": "Some of these results are doubtful; see the notes after them.", "values": {"electron_mass_mₑ": 1.5, "electron_masses_by_direction_mₑ": {"at 20° from b": 0.86, "at 19° from the normal to the bc plane": 1.9, "at 17° from c": 3.0}, "electron_density_of_states_mass_mₑ": 1.6, "effective_density_of_conduction_states_at_300_K_per_cm3": 5e+19, "conduction_bottom_at": "zone-boundary point k = (0, 0, 0.5)", "distance_to_the_next_conduction_band_eV": 0.19, "hole_mass_mₑ": 3.4, "hole_masses_by_direction_mₑ": {"at 16° from b": 1.6, "at 21° from a": 7.4, "at 21° from the normal to the ab plane": 9.1}, "hole_density_of_states_mass_mₑ": 3.8, "effective_density_of_valence_states_at_300_K_per_cm3": 1.9e+20, "valence_top_at": "Γ", "distance_to_the_next_valence_band_eV": 0.03}, "structure": {"cell": {"a": 7.303, "b": 8.693, "c": 8.778, "alpha": 67.32, "beta": 76.47, "gamma": 67.85}, "sites": [["C", "2i", 0.0115, 0.3456, 0.3529], ["C", "2i", 0.0958, 0.2121, 0.1284], ["C", "2i", 0.1096, 0.1957, 0.2898], ["C", "2i", 0.1896, 0.0733, 0.0669], ["C", "2i", 0.2251, 0.0346, 0.394], ["C", "2i", 0.2536, 0.0122, 0.566], ["C", "2i", 0.3004, 0.9127, 0.171], ["C", "2i", 0.3168, 0.8949, 0.3331], ["C", "2i", 0.3957, 0.7832, 0.9585], ["H", "2i", 0.0113, 0.6913, 0.513], ["H", "2i", 0.0086, 0.3364, 0.0482], ["H", "2i", 0.1125, 0.0321, 0.6451], ["H", "2i", 0.176, 0.092, 0.9403], ["H", "2i", 0.2447, 0.8118, 0.9331], ["H", "2i", 0.3203, 0.1065, 0.5644], ["H", "2i", 0.3508, 0.8798, 0.6239], ["H", "2i", 0.4052, 0.769, 0.4108], ["H", "2i", 0.4579, 0.8853, 0.872], ["H", "2i", 0.4891, 0.6564, 0.9462], ["O", "2i", 0.3982, 0.7679, 0.1258], ["Br", "2i", 0.1835, 0.4985, 0.2892], ["Br", "2i", 0.2488, 0.5066, 0.7224]], "relaxed_in": "r²SCAN+rVV10", "starting_structure": "a measured one from the Crystallography Open Database"}, "ground_state": {"method": "r²SCAN+rVV10", "program": "dft", "energy_above_hull_meV_per_atom": 173, "magnetic_order": "none"}, "notes_on_the_results": {"on_the_method": {"known_error": "We have no test on crystals of molecules or on bands as narrow as its holes', whose masses depend strongly on the functional, and whose real carriers often hop as small polarons."}}, "run_times": {"this_property": ["r²SCAN+rVV10 single point with band energies, 5 runs (44 atoms, 24 k-points): from 12 s (bands at 62 k-points) to 28 s (bands at 320 k-points) on 16 vCPUs (AMD EPYC), summing to 1.8 min.", "BoltzTraP2, band interpolation and Boltzmann transport (44 atoms, 4 bands, 585 irreducible k-points): 7 s on 4 vCPUs (AMD EPYC).", "Together these used 29 vCPU-minutes."]}}